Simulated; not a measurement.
{"formula": "Ga2AlTe3", "space_group": "C2/m", "property": "electric field gradients and quadrupole couplings", "method": {"name": "r²SCAN+rVV10", "program": "dft", "known_error": "In our tests on 74 crystals, 83 quadrupole couplings of various elements lay typically 10% from the measured ones, and within 25% four times in five, though small ones can be far off."}, "notes": ["The gradients are for atoms at rest. Vzz is the tensor's principal value of largest size. A coupling is the size of eQVzz/h, for the isotope's tabulated quadrupole moment Q (Stone, IAEA, INDC(NDS)-0833, 2021). A site's number counts its element's sites in the structure's order.", "Spin–orbit coupling is left out, which can move the gradients at and beside Te. In our tests it moved some heavy elements' by next to nothing, and Bi's in Bi₂Se₃ by over half.", "The remaining notes are on the crystal's structure and ground state.", "The gap in r²SCAN+rVV10 is typically 20 to 30% too narrow, by our tests."], "structure": {"cell": {"a": 17.788, "b": 4.083, "c": 10.621, "beta": 106.38}, "sites": [["Ga", "4i", 0.0637, 0, 0.081], ["Ga", "4i", 0.2614, 0, 0.6909], ["Al", "4i", 0.3658, 0, 0.5793], ["Te", "4i", 0.0401, 0, 0.3223], ["Te", "4i", 0.3384, 0, 0.3226], ["Te", "4i", 0.345, 0, 0.9446]], "relaxed_in": "r²SCAN+rVV10", "starting_structure": "a calculated one from the Open Quantum Materials Database"}, "values": {"sites": {"Ga1": {"Vzz_1e21_V_per_m2": -8.17, "asymmetry": 0.17, "isotope": "69Ga", "quadrupole_coupling_size_MHz": 33.8, "highest_NQR_line_MHz": 17.0}, "Ga2": {"Vzz_1e21_V_per_m2": -9.89, "asymmetry": 0.01, "isotope": "69Ga", "quadrupole_coupling_size_MHz": 40.9, "highest_NQR_line_MHz": 20.4}, "Al": {"Vzz_1e21_V_per_m2": -2.37, "asymmetry": 0.23, "Vzz_axis": "towards a neighbouring Ga", "isotope": "27Al", "quadrupole_coupling_size_MHz": 8.38, "highest_NQR_line_MHz": 2.49}, "Te1": {"Vzz_1e21_V_per_m2": -13.4, "asymmetry": 0.51}, "Te2": {"Vzz_1e21_V_per_m2": -13.1, "asymmetry": 0.58}, "Te3": {"Vzz_1e21_V_per_m2": -11.8, "asymmetry": 0.73}}}, "ground_state": {"method": "r²SCAN+rVV10", "program": "dft", "energy_above_hull_meV_per_atom": 0, "magnetic_order": "none"}, "notes_on_the_results": {"notes": ["By Löwdin's projections, Al's p orbital along the axis of Vzz holds 0.73 electrons, and the two across it 0.57 each on average. These counts move charge from anions to cations, so they compare only between sites with like neighbours, and to about 0.03 electron. In our tests an imbalance of under 0.2 electron followed the gradient poorly."]}, "run_times": {"this_property": ["r²SCAN+rVV10 single point with electric field gradients (12 atoms, 120 k-points): 12 s on 16 vCPUs (AMD EPYC).", "r²SCAN+rVV10 single point (12 atoms, 120 k-points): 14 s on 16 vCPUs (AMD EPYC).", "Together these used 6.9 vCPU-minutes."]}}